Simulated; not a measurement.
{"formula": "Cs2Pd2ThTe4", "space_group": "C2/m", "property": "electric field gradients and quadrupole couplings", "method": {"name": "r²SCAN+rVV10", "program": "our DFT code", "known_error": "In our tests on 74 crystals, 83 quadrupole couplings of various elements lay typically 10% from the measured ones, and within 25% four times in five, though small ones can be far off."}, "notes": ["The gradients are for atoms at rest. Vzz is the tensor's principal value of largest size. A coupling is the size of eQVzz/h, for the isotope's tabulated quadrupole moment Q (Stone, IAEA, INDC(NDS)-0833, 2021). A site's number counts its element's sites in the structure's order.", "Spin–orbit coupling is left out, which can move the gradients at and beside Th and Te. In our tests it moved some heavy elements' by next to nothing, and Bi's in Bi₂Se₃ by over half.", "The gradient at Pd is what is left of large parts that cancel. In our repeats of gradients over 0.3 × 10²¹ V/m² that passed our other checks, our DFT code's and VASP's sizes differed by over a quarter at 3 of 36 sites of Pd and 12 of 55 of Pt.", "We haven't compared a gradient at Th with measurement, so the known error doesn't cover it."], "caution": "Some of these results are doubtful; see the notes after them.", "structure": {"cell": {"a": 16.082, "b": 4.427, "c": 8.983, "beta": 107.02}, "sites": [["Cs", "4i", 0.1368, 0, 0.56], ["Pd", "4i", 0.3179, 0, 0.005], ["Th", "2a", 0, 0, 0], ["Te", "4i", 0.2013, 0, 0.1663], ["Te", "4i", 0.4821, 0, 0.2356]], "relaxed_in": "r²SCAN+rVV10", "starting_structure": "a calculated one from the Alexandria database"}, "values": {"sites": {"Cs": {"Vzz_1e21_V_per_m2": -6.72, "asymmetry": 0.24, "Vzz_axis": "at 47° to its shortest bond (to Te)", "isotope": "133Cs", "quadrupole_coupling_size_MHz": 0.557, "highest_NQR_line_MHz": 0.119}, "Pd": {"Vzz_1e21_V_per_m2": -9.21, "asymmetry": 0.92, "isotope": "105Pd", "quadrupole_coupling_size_MHz": 147, "highest_NQR_line_MHz": 39.4}, "Th": {"Vzz_1e21_V_per_m2": 5.82, "asymmetry": 0.41, "isotope": "229Th", "quadrupole_coupling_size_MHz": 438, "highest_NQR_line_MHz": 127}, "Te1": {"Vzz_1e21_V_per_m2": -31.4, "asymmetry": 0.12}, "Te2": {"Vzz_1e21_V_per_m2": 13.8, "asymmetry": 0.06}}}, "ground_state": {"method": "r²SCAN+rVV10", "program": "our DFT code", "energy_above_hull_meV_per_atom": 50, "magnetic_order": "none"}, "notes_on_the_results": {"notes": ["At Pd, Th, Te1 and Te2, a coarser mesh of k-points may change the gradient by up to a quarter, or by 0.04 × 10²¹ V/m² where it is small.", "Where the asymmetry is near 1, Vzz's sign and axis say little."]}, "run_times": {"this_property": ["Our DFT code, r²SCAN+rVV10 single point with electric field gradients, 2 runs (9 atoms): 14 s (756 k-points) and 1.8 min (1,344 k-points) on 16 vCPUs."]}}